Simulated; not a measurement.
{"formula": "InRhBr6", "space_group": "C2", "property": "effective masses", "method": {"name": "r²SCAN+rVV10 without spin–orbit coupling or phonons, as the bare bands' conductivity masses, averaged over each edge's carriers at 300 K", "program": "The DFT code and BoltzTraP2 26.3.1", "known_error": "We have no test on the edges of a gap that may lie between d levels, whose masses depend strongly on the functional."}, "notes": ["The layers lie in the ab plane.", "A carrier's mass is the harmonic mean over directions.", "The distance to the next band is the least at one k-point, among the states within 0.1 eV of the edge.", "Spin–orbit coupling on its heavy atoms can change the masses markedly.", "Coordinates of k are in the reciprocal axes of the conventional cell.", "The remaining notes are on the crystal's structure and ground state.", "In our tests on compounds of Rh, Ir, Pd, Pt or Au with oxygen or a halogen, the gap in r²SCAN+rVV10 was typically 30 to 50% narrower than HSE06's, which may itself be too wide."], "values": {"electron_mass_mₑ": 2.1, "electron_masses_by_direction_mₑ": {"at 7° from [101]": 0.95, "along b": 3.4, "at 6° from [10−1]": 11}, "electron_mass_within_layers_mₑ": 3.3, "electron_density_of_states_mass_mₑ": 3.7, "effective_density_of_conduction_states_at_300_K_per_cm3": 1.8e+20, "conduction_bottom_at": "zone-boundary point k = (0, 1, 0.5)", "distance_to_the_next_conduction_band_eV": 0.16, "hole_mass_mₑ": 2.2, "hole_masses_by_direction_mₑ": {"at 18° from the normal to the bc plane": 1.2, "at 18° from c": 2.0, "along b": 16}, "hole_mass_within_layers_mₑ": 2.6, "hole_density_of_states_mass_mₑ": 5.1, "effective_density_of_valence_states_at_300_K_per_cm3": 2.9e+20, "valence_top_at": "zone-boundary point k = (0.5, 0.5, −0.5)", "distance_to_the_next_valence_band_eV": 0.14}, "structure": {"cell": {"a": 6.558, "b": 11.318, "c": 6.486, "beta": 108.98}, "sites": [["In", "2a", 0, 0, 0], ["Rh", "2a", 0, 0.6665, 0], ["Br", "4c", 0.2261, 0.8217, 0.241], ["Br", "4c", 0.2328, 0.665, 0.7642], ["Br", "4c", 0.2329, 0.513, 0.2388]], "relaxed_in": "r²SCAN+rVV10", "starting_structure": "a calculated one from the Open Quantum Materials Database"}, "ground_state": {"method": "r²SCAN+rVV10", "program": "dft", "energy_above_hull_meV_per_atom": 0, "magnetic_order": "none"}, "run_times": {"this_property": ["r²SCAN+rVV10 single point with band energies, 5 runs (8 atoms, 36 k-points): from 7 s (bands at 88 k-points) to 18 s (bands at 320 k-points) on 16 vCPUs (AMD EPYC), summing to 55 s.", "r²SCAN+rVV10 single point with band energies (8 atoms, 36 k-points, bands at 1 k-point): 12 s on 4 vCPUs (Intel Xeon).", "BoltzTraP2, band interpolation and Boltzmann transport (8 atoms, 5 bands, 604 irreducible k-points): 9 s on 4 vCPUs (Intel Xeon).", "Together these used 16 vCPU-minutes."]}}